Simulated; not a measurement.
{"formula": "Mg7Zr", "space_group": "I4/mmm", "property": "orbital make-up of the electronic states", "method": {"name": "r²SCAN, with Löwdin's projections of the states", "program": "our DFT code", "known_error": "In our tests on 61 crystals, our DFT code and VASP agreed within 0.05 eV on a centre and 1 point on a share nine times in ten, but another choice of orbitals often changes a share by 10 to 60% of itself, and typically moves a centre by 0.1 eV, or by 0.3 for an early metal's d and 0.7 for a metal's p."}, "notes": ["Our DFT code projects the states on free atoms' orbitals, made orthogonal by Löwdin's method, and our own script averages over energy, so counts and shares are approximate.", "A shell's centre is the mean energy of the middle 80% of its filled states, over all its element's atoms, and its marks are the means around their 10% and 90% points. Its count includes its share of the bonds, so a formally empty shell has one too.", "Energies are from the Fermi level, and states are counted down to −17 eV. A shell may have gaps between its marks, so its centre is a mean and needn't be a level. Weight in a distant band can pull a mark far out, and the centre too.", "Densities of states are of both spins, and are converged to about 5%, except beside narrow peaks and in dips. Those at the Fermi level are averaged over about 0.1 eV, so beside a steep edge they take in its tail."], "caution": "Some of these results are doubtful; see the notes after them.", "values": {"filled_shells": {"Zr 4d": {"electrons_per_atom": 4.0, "centre_eV": -0.99, "lower_mark_eV": -2.7, "upper_mark_eV": -0.2}}, "states_at_the_fermi_level_per_eV_per_atom": 0.45, "mean_states_per_eV_per_atom_in_ranges_from_the_fermi_level": {"−1.5 to 0 eV": 0.6, "−0.3 to 0 eV": 0.54, "0 to 0.3 eV": 0.41, "0 to 1.5 eV": 0.44}, "shares_at_the_fermi_level_percent": {"Zr 4d": 49, "the rest": 51}, "states_at_the_fermi_level_per_eV_per_atom_of_its_element": {"Zr 4d": 1.76}}, "structure": {"cell": {"a": 4.528, "c": 17.384}, "sites": [["Mg", "2a", 0, 0, 0], ["Mg", "4e", 0, 0, 0.2562], ["Mg", "8g", 0, 0.5, 0.1239], ["Zr", "2b", 0, 0, 0.5]], "relaxed_in": "r²SCAN", "starting_structure": "a calculated one from the Alexandria database"}, "ground_state": {"method": "r²SCAN", "program": "our DFT code", "energy_above_hull_meV_per_atom": 17, "magnetic_order": "antiferromagnetic"}, "notes_on_the_results": {"notes": ["Within 1.5 eV of the Fermi level the density of states, per eV and atom and averaged over about 0.1 eV, is highest (0.74) at −0.60 eV. It stays above half of that from −1.78 to +0.33 eV, which reaches beyond those 1.5 eV. Within 1.5 eV of the Fermi level it is lowest (0.29) at +0.55 eV.", "The rest of the states lies in shells that aren't named, such as most elements' outer s, or in no orbital, as between the atoms. At the Fermi level it is so large that the named shells are a poor description. Most metals' empty p shells aren't projected on, so their neighbours' counts and shares take in part of that weight.", "The remaining notes are on the crystal's structure and ground state.", "Learned potentials relaxed some other structures of this formula and put them higher, and DFT didn't calculate them, so one may still be lower.", "Only some starts reach its moments, and DFT often gives such a metal moments that the real one lacks, so this one's may not be real."]}, "run_times": {"this_property": ["Our DFT code, r²SCAN single point with density of states (16 atoms, 256 k-points, 1,800-point k-mesh for the density of states, spin-polarised): 3.7 min on 16 vCPUs (AMD EPYC)."]}}